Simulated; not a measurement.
{"formula": "Cu5NiCl12", "space_group": "C2/m", "property": "altermagnetism and spin splitting", "method": {"name": "r²SCAN+U+rVV10 (U = 3 eV on Cu and 2.4 eV on Ni)", "program": "dft", "known_error": "Its classing of a given order agreed with a second analysis for all 137 antiferromagnets in our tests, so it is as sure as the calculated order and structure."}, "notes": ["These values belong to the calculated collinear order, which may well not be the real one, and another order would have others.", "The remaining notes are on the crystal's structure and ground state.", "In our tests on five chlorides and bromides, the gap in r²SCAN with a U was up to 1.5 eV too narrow.", "r²SCAN+U+rVV10 can choose the wrong magnetic order, or give one to a crystal that really has none.", "Where Cu is beyond divalent, the gap and the moments can be false: r²SCAN with a U gave both to LaCuO₃, whose films are paramagnetic metals (Wang et al., arXiv:2504.07369, 2025)."], "caution": "The crystal's structure or ground state is in some doubt; see the notes after the results.", "values": {"is_altermagnet": false, "largest_spin_moment_within_a_sphere_μB": 1.66}, "structure": {"cell": {"a": 6.525, "b": 9.98, "c": 11.754, "beta": 102.63}, "sites": [["Cu", "2a", 0, 0, 0], ["Cu", "4g", 0, 0.3329, 0], ["Cu", "4h", 0, 0.1689, 0.5], ["Ni", "2d", 0, 0.5, 0.5], ["Cl", "4i", 0.1132, 0, 0.3926], ["Cl", "4i", 0.333, 0, 0.8806], ["Cl", "8j", 0.0797, 0.3294, 0.3789], ["Cl", "8j", 0.1674, 0.1667, 0.1189]], "relaxed_in": "r²SCAN+U+rVV10 (U = 3 eV on Cu and 2.4 eV on Ni)", "starting_structure": "a calculated one from the Alexandria database"}, "ground_state": {"method": "r²SCAN+U+rVV10", "program": "dft", "energy_above_hull_meV_per_atom": 13, "magnetic_order": "antiferromagnetic", "kind_of_order_is_decided_in_this_method": false}, "notes_on_the_results": {"notes": ["In the calculated order, spins are parallel out to 3.30 Å, and opposed in all of the Cu2–Cu2 pairs at 3.34 Å and in all of the Cu3–Cu3 pairs at 3.37 Å. An element's sites are numbered as they come in the structure. The real crystal's pattern can be another.", "It isn't an altermagnet, since a translation takes one spin's atoms to the other's, which makes the two spins' bands the same at every k-point. None of the orders that were searched is one.", "The remaining notes are on the crystal's structure and ground state.", "The magnetic order is undecided, since the lowest states are too close to rank with confidence.", "The gap depends on the order: in r²SCAN+U+rVV10 and on the same k-points, another state, with a net moment of 1.0 μB per formula unit, has a gap that is 0.23 eV narrower."]}}